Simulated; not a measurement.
{"formula": "Ba2Pt6GeB", "space_group": "R-3m", "property": "orbital make-up of the electronic states", "method": {"name": "r²SCAN, with Löwdin's projections of the states", "program": "our DFT code", "known_error": "In our tests on 61 crystals, our DFT code and VASP agreed within 0.05 eV on a centre and 1 point on a share nine times in ten, but another choice of orbitals often changes a share by 10 to 60% of itself, and typically moves a centre by 0.1 eV, or by 0.3 for an early metal's d and 0.7 for a metal's p."}, "notes": ["Our DFT code projects the states on free atoms' orbitals, made orthogonal by Löwdin's method, and our own script averages over energy, so counts and shares are approximate.", "A shell's centre is the mean energy of the middle 80% of its filled states, over all its element's atoms, and its marks are the means around their 10% and 90% points. Its count includes its share of the bonds, so a formally empty shell has one too.", "Energies are from the Fermi level, and states are counted down to −12 eV, or −17 for Ba 5p, Ge 4s, Ge 4p and B 2p. A shell may have gaps between its marks, so its centre is a mean and needn't be a level. Weight in a distant band can pull a mark far out, and the centre too.", "Densities of states are of both spins, and are converged to about 5%, except beside narrow peaks and in dips. Those at the Fermi level are averaged over about 0.1 eV, so beside a steep edge they take in its tail.", "The rest of the states lies in shells that aren't named, such as most elements' outer s, or in no orbital, as between the atoms. Most metals' empty p shells aren't projected on, so their neighbours' counts and shares take in part of that weight.", "The empty d shell of Ba is projected on for the shares, and not for the counts.", "The d shell of Ba is wide enough to take in part of the neighbours' states, so its weight at the Fermi level can be too high.", "These states are calculated without spin–orbit coupling, which would split Ba 5p and Pt 5d."], "values": {"filled_shells": {"Ba 5p": {"electrons_per_atom": 6.0, "centre_eV": -13.09, "lower_mark_eV": -13.5, "upper_mark_eV": -11.6}, "Pt 5d": {"electrons_per_atom": 9.1, "centre_eV": -3.21, "lower_mark_eV": -5.4, "upper_mark_eV": -1.5}, "Ge 4s": {"electrons_per_atom": 1.5, "centre_eV": -9.52, "lower_mark_eV": -11.1, "upper_mark_eV": -4.7}, "Ge 4p": {"electrons_per_atom": 3.0, "centre_eV": -3.96, "lower_mark_eV": -7.4, "upper_mark_eV": -1.2}, "B 2p": {"electrons_per_atom": 2.8, "centre_eV": -4.58, "lower_mark_eV": -7.1, "upper_mark_eV": -0.6}}, "states_at_the_fermi_level_per_eV_per_atom": 0.24, "mean_states_per_eV_per_atom_in_ranges_from_the_fermi_level": {"−1.5 to 0 eV": 0.52, "−0.3 to 0 eV": 0.31, "0 to 0.3 eV": 0.3, "0 to 1.5 eV": 0.35}, "shares_at_the_fermi_level_percent": {"Pt 5d": 45, "Ba 5d": 14, "B 2p": 9, "Ge 4p": 8, "the rest": 24}, "states_at_the_fermi_level_per_eV_per_atom_of_its_element": {"Ba 5d": 0.17, "Pt 5d": 0.18, "Ge 4s": 0.01, "Ge 4p": 0.18, "B 2p": 0.21}}, "structure": {"cell": {"a": 6.068, "c": 18.249}, "sites": [["Ba", "6c", 0, 0, 0.2856], ["Pt", "18h", 0.1513, 0.8487, 0.1104], ["Ge", "3a", 0, 0, 0], ["B", "3b", 0, 0, 0.5]], "relaxed_in": "r²SCAN", "starting_structure": "a calculated one from the Alexandria database"}, "ground_state": {"method": "r²SCAN", "program": "our DFT code", "energy_above_hull_meV_per_atom": 23, "magnetic_order": "none"}, "notes_on_the_results": {"notes": ["Within 1.5 eV of the Fermi level the density of states, per eV and atom and averaged over about 0.1 eV, is highest (1.26) at the lower end of that range. Within 1.5 eV of the Fermi level it is lowest (0.24) at the Fermi level."]}, "run_times": {"this_property": ["Our DFT code, r²SCAN single point with density of states, 2 runs (10 atoms, 7×7×7 k-mesh, 13×13×13 k-mesh for the density of states): 24 to 26 s each on 16 vCPUs (AMD EPYC).", "Of these, the runs added for the analysis of the shells (methods run: r²SCAN) used 6.4 vCPU-minutes.", "Of these, the runs added for the analysis of the Fermi level (methods run: r²SCAN) used 6.9 vCPU-minutes.", "A calculation may also rest on runs that weren't added for it."]}}